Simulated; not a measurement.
{"formula": "Te", "space_group": "R-3", "property": "surface energy and band edges", "of": {"face": "(0 2 -2 1)", "termination": "Te, with Te at 1.32 Å beneath it as cut"}, "method": {"name": "r²SCAN+rVV10 on a slab, with HSE06 for the band edges that are marked so", "program": "dft", "known_error": "In our tests on ten faces, ionisation energies were on average 0.4 eV off in HSE06 and 0.8 in r²SCAN, and up to 1.1 and 1.7 too low (MgO), and seven faces' affinities 0.3 and 0.4 eV off on average, and up to 0.9 and 1.2; the surface energy is untested."}, "notes": ["Layers, chains or molecules can stay where the learned potential left them, with forces under the limit, so the outer atoms' moves are unsure.", "The cut isn't flat, but goes round some atoms.", "The cut breaks only long contacts, 10.3 Te–Te (3.32 Å) per nm², for the two new faces together.", "The slab is bare and stoichiometric. A learned potential (PET-OMat) chose its cut and starting positions, from which r²SCAN+rVV10 relaxed it, with its middle held. A reconstruction may have been missed.", "The values leave out spin–orbit coupling.", "The remaining notes are on the crystal's structure and ground state.", "Without spin–orbit coupling, a narrow gap in r²SCAN+rVV10 of a compound of Sb, Te, Hg or Tl can be too wide as well as too narrow."], "structure": {"cell": {"a": 12.228, "c": 4.813}, "sites": [["Te", "18f", 0.0377, 0.2191, 0.1476]], "relaxed_in": "r²SCAN+rVV10", "starting_structure": "a calculated one from the Alexandria database", "slab": {"atoms": 42, "thickness_A": 24.9, "surface_cell": {"a": 7.75, "b": 7.75, "gamma": 104.1}}}, "values": {"surface_energy_J_per_m2": 0.29, "ionisation_energy_eV": 5.03, "electron_affinity_eV": 4.44, "ionisation_energy_hse06_eV": 5.19, "electron_affinity_hse06_eV": 4.3, "gap_at_face_eV": 0.59, "tensile_surface_stress_averaged_over_directions_N_per_m": 0.1, "outer_atoms_move_out_from_slab_middle_A": {"Te": -0.06}}, "measured": ["Measured on Te (P3121): electron affinity 4.6 eV.", "Measured on Te (P3121): ionisation energy 4.9 eV (photoemission threshold)."], "ground_state": {"method": "r²SCAN+rVV10", "program": "dft", "energy_above_hull_meV_per_atom": 27, "magnetic_order": "none"}, "notes_on_the_results": {"notes": ["Another cut of this face gives 0.36 J/m².", "The remaining notes are on the crystal's structure and ground state.", "The crystal lies 27 meV per atom above another structure of this formula, a measured one (COD 9008580) in space group P3_221, whose strongest bonds, judged by their lengths, form chains."]}, "run_times": {"this_property": ["The learned potential PET-OMat, first guess at the structure, which DFT may not use (6 atoms): 11 s on 4 vCPUs (AMD EPYC).", "The learned potential PET-OMat, screening and relaxations of candidate slabs, 3 runs (at most 128 atoms): from 25 s (1 face) to 2.0 min (14 faces) on 16 vCPUs, summing to 2.9 min.", "r²SCAN+rVV10 relaxation in a fixed cell, 10 runs (cell with vacuum): from 29 s (24 atoms, 20 k-points, 4 steps) to 68 s (36 atoms, 16 k-points, 5 steps) on 16 vCPUs (AMD EPYC), summing to 6.7 min.", "r²SCAN+rVV10 single point, 15 runs (cell with vacuum): from 7 s (18 atoms, 12 k-points) to 53 s (42 atoms, 16 k-points) on 16 vCPUs (AMD EPYC), summing to 5.5 min.", "r²SCAN+rVV10 single point, 3 runs (6 atoms): from 19 s (160 k-points) to 21 s (144 k-points) on 4 vCPUs, summing to 61 s.", "r²SCAN+rVV10 single point with band energies, 5 runs (cell with vacuum): from 31 s (24 atoms, 24 k-points, bands at 29 k-points) to 74 s (42 atoms, 16 k-points, bands at 20 k-points) on 16 vCPUs (AMD EPYC), summing to 4.3 min.", "r²SCAN+rVV10 single point with band energies (6 atoms, 112 k-points, bands at 1 k-point): 9 s on 4 vCPUs (Intel Xeon).", "HSE06 single point with band energies (6 atoms, 112 k-points, bands at 12 k-points): 28 s on 16 vCPUs (AMD EPYC).", "HSE06 single point, 5 runs (cell with vacuum): from 47 s (18 atoms, 12 k-points) to 2.1 min (30 atoms, 9 k-points) on 16 vCPUs (AMD EPYC), summing to 7.0 min.", "Together these used 7.2 vCPU-hours.", "These runs were for 5 cuts of its faces together."]}}